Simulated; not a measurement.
{"formula": "K2NaScBi2", "space_group": "Ibam", "property": "spin–orbit splittings at the band edges", "method": {"name": "r²SCAN with spin–orbit coupling", "program": "dft", "known_error": "In our tests on 11 semiconductors with no atom heavier than tellurium, r²SCAN's split-off energies were typically 5% under the measured ones (in Carrier and Wei, arXiv:cond-mat/0403409), while its gaps are usually too narrow, and its spin splittings have had only one test against measurement (Sakano et al., arXiv:1205.3005)."}, "notes": ["The bands, and so the gap, were made self-consistent with spin–orbit coupling, with no atom moved.", "The crystal has an inversion, which with time reversal keeps every level twofold, so no band's spins are split.", "Coordinates of k are in the reciprocal axes of the conventional cell.", "The remaining notes are on the crystal's structure and ground state.", "With spin–orbit coupling a gap in r²SCAN+rVV10 is usually too narrow, so it needn't be nearer the real one than the gap without."], "caution": "The crystal's structure or ground state is in some doubt; see the notes after the results.", "structure": {"cell": {"a": 7.284, "b": 16.304, "c": 7.218}, "sites": [["K", "8j", 0.2231, 0.1757, 0], ["Na", "4a", 0, 0, 0.25], ["Sc", "4b", 0.5, 0, 0.25], ["Bi", "8j", 0.2183, 0.3968, 0]], "relaxed_in": "r²SCAN+rVV10", "starting_structure": "a calculated one from the Alexandria database"}, "values": {"r²SCAN_gap_without_the_coupling_eV": 1.11, "r²SCAN_gap_with_the_coupling_eV": 0.97, "valence_top_at": "near k = (0.49, 0.07, 0)", "conduction_bottom_at": "zone-boundary point k = (0, 1, 0)", "valence_spin_splitting_meV": 0, "valence_spin_splitting_coefficient_α_eV_Å": 0, "conduction_spin_splitting_meV": 0, "conduction_spin_splitting_coefficient_α_eV_Å": 0}, "ground_state": {"method": "r²SCAN+rVV10", "program": "dft", "energy_above_hull_meV_per_atom": 0, "magnetic_order": "none"}, "notes_on_the_results": {"notes": ["Without the coupling, neither edge is a threefold level that lies clear of the other bands, so no split-off energy is given.", "The remaining notes are on the crystal's structure and ground state.", "Spin–orbit coupling narrows the gap in r²SCAN+rVV10 little, if at all. In our tests on such compounds of Pb, Bi or Po, that gap was typically 20 to 30% narrower than HSE06's, which may itself be too wide."]}, "run_times": {"this_property": ["r²SCAN single point, 2 runs (12 atoms): 12 s (32 k-points) and 22 s (96 k-points) on 4 vCPUs (Intel Xeon).", "r²SCAN single point with band energies, 2 runs (12 atoms, 32 k-points): 17 s (bands at 18 k-points) and 20 s (bands at 30 k-points) on 4 vCPUs (Intel Xeon).", "r²SCAN+SOC single point with band energies (12 atoms, 32 k-points, with a search for the band edges over many further k-points): 39 s on 16 vCPUs (Intel Xeon).", "Together these used 15 vCPU-minutes."]}}